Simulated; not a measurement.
{"formula": "Ti2AlN", "space_group": "P6_3/mmc", "property": "the elastic constants, and the bulk, shear and Young's moduli", "method": {"name": "small strains, starting from the crystal as relaxed in revTPSS", "program": "VASP 6.6.1", "run_in": "revTPSS", "as_run": ["VASP strained the relaxed crystal, in revTPSS."], "in_general": "The cell is strained slightly along each independent direction, its atoms are relaxed, and the elastic constants are read from the stresses, in the ground state's own method and magnetic order. The moduli are Hill's means for a dense polycrystal at 0 K. They say how a perfect crystal gives at first, and nothing of when it yields or breaks. Our DFT code, VASP or ABINIT gives the forces and stresses, and our own scripts fit the constants to them. Outside our DFT code they also relax the atoms, and they correct VASP's stress for its cutoff."}, "notes": ["VASP strained the relaxed crystal, in revTPSS."], "structure": {"cell": {"a": 2.973, "c": 13.595}, "sites": [["Ti", "4f", "1/3", "2/3", 0.5857], ["Al", "2c", "1/3", "2/3", 0.25], ["N", "2a", 0, 0, 0]], "relaxed_in": "revTPSS", "starting_structure": "a calculated one from the Materials Project"}, "values": {"bulk_modulus_in_GPa": 166, "shear_modulus_in_GPa": 126, "Young's_modulus_in_GPa": 302}, "notes_on_the_results": {"notes": ["Elastic constants in GPa (atoms relaxed under strains of about 2%, x along a and y in the plane of a and b): C₁₁ = 330, C₁₂ = 72.8, C₁₃ = 95.6, C₃₃ = 303, C₄₄ = 136.", "A polycrystal, by Hill's mean: bulk modulus 166 GPa, shear modulus 126 GPa, Young's modulus 302 GPa, Poisson's ratio 0.20."]}, "run_times": {"this_calculation": ["The learned potential PET-OMat, finite-difference Hessian to precondition DFT's relaxation, 4 runs (8 atoms): 10 to 11 s each on 4 vCPUs (AMD EPYC), summing to 41 s.", "VASP, revTPSS relaxation in a fixed cell for the elastic constants, 2 runs (8 atoms, 2,645 k-points, 3 steps): 7.9 to 8.5 min each on 16 vCPUs (AMD EPYC).", "VASP, revTPSS relaxation in a fixed cell for the elastic constants, 2 runs (8 atoms, 2,645 k-points): 19 min (3 steps) and 21 min (4 steps) on 32 vCPUs.", "Together these used 26 vCPU-hours."]}}